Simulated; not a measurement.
{"formula": "TaRu3", "space_group": "I4/mmm", "property": "optical response and colour of a metal", "method": {"name": "r²SCAN", "program": "dft", "known_error": "In our tests on 21 metals, its reflectance near 633 nm missed the measured one by 4 percentage points in the median, but by 19 to 28 in copper, TiN and AuAl₂, and in an earlier test by 38 in VN."}, "notes": ["The spectrum is that of independent particles, without local fields or spin–orbit coupling. The free electrons' damping isn't calculated, but taken as 0.1 eV. The transitions between bands are smeared by 0.1 eV, and their lifetimes, which would smooth peaks and dips, are left out.", "A reflectance is a flat surface's at normal incidence, and the colour is that of its mirror reflection in daylight. They and ε are means over polarisations. The film is free-standing and has that mean ε, and the sunlight is AM1.5G. The sphere is far smaller than the wavelength, and a value for a range is a mean over photon energy. The dip is the lowest clear local minimum from 390 to 750 nm, and its place is only rough.", "The lowest plasmon is taken as the first energy at which ε₁ rises through zero with an ε₂ under 2, or under 5 if that zero is sharp. The strongest peak of energy loss can lie far higher. Over 8 eV ε₁ often grazes zero, so the plasmon can be many eV wide, and another zero could have counted. Its energy hasn't been tested against measurement."], "caution": "The crystal's structure or ground state is in some doubt; see the notes after the results.", "structure": {"cell": {"a": 3.856, "c": 15.658}, "sites": [["Ta", "4e", 0, 0, 0.1196], ["Ru", "4c", 0, 0.5, 0], ["Ru", "4d", 0, 0.5, 0.25], ["Ru", "4e", 0, 0, 0.3716]], "relaxed_in": "r²SCAN", "starting_structure": "a calculated one from the Alexandria database"}, "values": {"unscreened_plasma_energy_of_free_electrons_eV": 6.06, "least_unscreened_plasma_energy_over_polarisations_eV": 5.29, "polarisation_of_plasmon_and_onset": "across c", "lowest_plasmon_eV": 10.63, "interband_onset_eV": null, "reflectance_percent": {"450 nm": 62, "550 nm": 63, "633 nm": 63, "650 nm": 64}, "permittivity_at_633_nm": {"ε1": -4.3, "ε2": 32}, "dip_in_reflectance": {"wavelength_nm": 480, "reflectance_percent": 61}, "interband_ε2": {"0.5 eV": 134, "0.75 eV": 77, "1 eV": 63, "1.25 eV": 41, "1.5 eV": 37, "2 eV": 31, "3 eV": 27, "5 eV": 13}, "plasmonic_quality_−ε1/ε2_at_633_nm": 0.13, "colour_CIELAB": {"L*": 83, "a*": 0, "b*": 1, "C*": 1}, "sunlight_absorbed_by_an_opaque_piece_percent": 30, "daylight_through_a_10_nm_film_percent": 12, "width_of_hyperbolic_range_eV": 0.0, "absorption_of_a_small_sphere_in_water_um2_per_um3": {"400 to 700 nm": 8.7, "700 to 1350 nm": 3.1}, "mean_interband_ε2_from_800_to_2500_nm": 64}, "ground_state": {"method": "r²SCAN", "program": "dft", "energy_above_hull_meV_per_atom": 83, "magnetic_order": "none"}, "notes_on_the_results": {"notes": ["The free electrons' plasma energy is 6.06 eV (6.4 across c and 5.3 along c). The plasmon is given for light polarised across c, where the crystal conducts best. That polarisation's ε₁ first rises through zero at 2.10 eV, but with an ε₂ of 33 that is too damped to count as a plasmon. The lowest zero that is sharp, or has little loss, is the plasmon at 10.63 eV.", "For light polarised across c, the ε₂ of the transitions between bands is already over 1 at 0.3 eV, the lowest energy that is looked at, so no onset is given. A clear window, in which it stays under 1 just above the plasmon, is looked for only where the plasmon lies under 5 eV.", "The absorption of a small sphere of it in water has no strong, clear peak between 0.5 and 5 eV, but rises to 35 μm² per μm³ by 5 eV. The sphere's plasmon needs ε₁ near −3.5 and a small ε₂.", "From 2.11 eV to 2.19 eV, ε₁ is negative for one polarisation and positive for another. But to count as hyperbolic it has to be larger in size than ε₂ in both, and no such range is 0.05 eV wide. Within that stretch it comes nearest at 2.16 eV, where ε is 0.75 + 35i across c and −4.8 + 28i along c.", "The remaining notes are on the crystal's structure and ground state.", "Another structure of this formula, one from the Materials Project in space group Pm-3m, lies 18 meV per atom below the crystal."]}, "run_times": {"this_property": ["r²SCAN single point with independent-particle optics (8 atoms, 512 k-points, 77 empty bands): 18 min on 4 vCPUs (AMD EPYC)."]}}